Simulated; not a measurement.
{"formula": "Zr2ZnIn3", "space_group": "Cmmm", "property": "Bader charges", "method": {"name": "r²SCAN, with Bader's analysis of the density", "program": "our DFT code", "known_error": "In our tests on over 100 crystals, our DFT code's and VASP's mean charges of an element differed by 0.01 e in the median, and by about 0.3 e at most, in perchlorates, where our DFT code's match a calculation with all the electrons."}, "notes": ["Sites are numbered by element in the order of the structure's list, and are given only where an element's atoms differ by 0.05 e or more.", "A Bader charge is not an oxidation state: in a salt it's usually smaller, and in an alloy it also counts how the atoms share the space.", "Our own script averages the atoms' charges, and gives any maximum of the density on a bond between two like atoms of a non-metal or metalloid to those atoms.", "Electrons between the atoms, as in an electride, count as an atom's unless the density has a maximum there."], "values": {"mean_charges_e": {"Zr": 1.09, "Zn": -0.41, "In": -0.59}, "charges_of_unlike_sites_e": {"In1": -0.45, "In2": -0.66}, "mean_basin_volumes_Å3": {"Zr": 17.4, "Zn": 18.7, "In": 23.8}}, "structure": {"cell": {"a": 4.272, "b": 13.399, "c": 4.367}, "sites": [["Zr", "4i", 0, 0.3438, 0], ["Zn", "2c", 0.5, 0, 0.5], ["In", "2a", 0, 0, 0], ["In", "4j", 0, 0.1701, 0.5]], "relaxed_in": "r²SCAN", "starting_structure": "a calculated one from the Alexandria database"}, "ground_state": {"method": "r²SCAN", "program": "our DFT code", "energy_above_hull_meV_per_atom": 3, "magnetic_order": "none"}, "run_times": {"this_property": ["Our DFT code, r²SCAN single point with Bader charges (6 atoms, 672 k-points): 19 s on 4 vCPUs (AMD EPYC)."]}}